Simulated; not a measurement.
{"formula": "C17H10Br2O4S", "space_group": "P-1", "property": "spin–orbit splittings at the band edges", "method": {"name": "r²SCAN with spin–orbit coupling", "program": "dft", "known_error": "In our tests on 11 semiconductors with no atom heavier than tellurium, r²SCAN's split-off energies were typically 5% under the measured ones (in Carrier and Wei, arXiv:cond-mat/0403409), while its gaps are usually too narrow, and its spin splittings have had only one test against measurement (Sakano et al., arXiv:1205.3005)."}, "notes": ["The bands, and so the gap, were made self-consistent with spin–orbit coupling, with no atom moved.", "The crystal has an inversion, which with time reversal keeps every level twofold, so no band's spins are split.", "Coordinates of k are in the reciprocal axes of the conventional cell.", "The remaining notes are on the crystal's structure and ground state.", "In a crystal of molecules, the gap in r²SCAN+rVV10 was typically 35 to 45% narrower than by G₀W₀ in our tests."], "structure": {"cell": {"a": 6.786, "b": 10.221, "c": 11.558, "alpha": 89.95, "beta": 99.71, "gamma": 97.39}, "sites": [["C", "2i", 0.0144, 0.2092, 0.4775], ["C", "2i", 0.0396, 0.121, 0.3821], ["C", "2i", 0.0792, 0.9508, 0.1999], ["C", "2i", 0.0882, 0.9833, 0.8102], ["C", "2i", 0.1048, 0.8981, 0.7195], ["C", "2i", 0.1135, 0.5929, 0.3636], ["C", "2i", 0.1673, 0.7253, 0.548], ["C", "2i", 0.2094, 0.0548, 0.3907], ["C", "2i", 0.2184, 0.6298, 0.4701], ["C", "2i", 0.2278, 0.972, 0.3002], ["C", "2i", 0.2322, 0.6066, 0.0797], ["C", "2i", 0.2963, 0.7518, 0.652], ["C", "2i", 0.3308, 0.5585, 0.1834], ["C", "2i", 0.3435, 0.676, 0.0038], ["C", "2i", 0.3482, 0.3517, 0.8626], ["C", "2i", 0.4478, 0.3044, 0.966], ["C", "2i", 0.46, 0.4204, 0.7869], ["H", "2i", -0.0193, 0.6352, 0.3244], ["H", "2i", 0.0693, 0.589, 0.0568], ["H", "2i", 0.0962, 0.8845, 0.1301], ["H", "2i", 0.2059, 0.9969, 0.8868], ["H", "2i", 0.1854, 0.3342, 0.8415], ["H", "2i", 0.268, 0.7113, 0.9221], ["H", "2i", 0.3234, 0.0713, 0.4688], ["H", "2i", 0.3533, 0.5845, 0.5023], ["H", "2i", 0.385, 0.4562, 0.705], ["H", "2i", 0.4342, 0.7075, 0.6752], ["O", "2i", 0.0059, 0.4051, 0.2104], ["O", "2i", 0.1362, 0.225, 0.5697], ["O", "2i", 0.2713, 0.8339, 0.7354], ["O", "2i", 0.3221, 0.3977, 0.3568], ["S", "2i", 0.1876, 0.4724, 0.2806], ["Br", "2i", 0.2925, 0.2102, 0.0684], ["Br", "2i", 0.4604, 0.8853, 0.3117]], "relaxed_in": "r²SCAN+rVV10", "starting_structure": "a measured one from the Crystallography Open Database"}, "values": {"r²SCAN_gap_without_the_coupling_eV": 3.01, "r²SCAN_gap_with_the_coupling_eV": 3.01, "valence_top_at": "near k = (−0.33, 0.08, 0.5)", "conduction_bottom_at": "near k = (0.4, −0.25, 0.21)", "valence_spin_splitting_meV": 0, "valence_spin_splitting_coefficient_α_eV_Å": 0, "conduction_spin_splitting_meV": 0, "conduction_spin_splitting_coefficient_α_eV_Å": 0}, "ground_state": {"method": "r²SCAN+rVV10", "program": "dft", "energy_above_hull_meV_per_atom": 307, "magnetic_order": "none"}, "notes_on_the_results": {"notes": ["Without the coupling, neither edge is a threefold level that lies clear of the other bands, so no split-off energy is given.", "The remaining notes are on the crystal's structure and ground state.", "Its volume ends 6% smaller than in the measured structure from which it began. The calculation leaves out thermal and zero-point expansion."]}, "run_times": {"this_property": ["r²SCAN single point, 2 runs (68 atoms): 13 s (16 k-points) and 37 s (60 k-points) on 16 vCPUs (Intel Xeon).", "r²SCAN single point with band energies, 3 runs (68 atoms, 16 k-points): from 21 s (bands at 68 k-points) to 28 s (bands at 15 k-points) on 16 vCPUs, summing to 76 s.", "r²SCAN+SOC single point with band energies (68 atoms, 16 k-points, with a search for the band edges over many further k-points): 59 s on 16 vCPUs (Intel Xeon).", "Together these used 49 vCPU-minutes."]}}